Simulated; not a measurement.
{"formula": "FeF3", "space_group": "Fd-3m", "property": "relaxed structure and formation energy", "method": {"name": "r²SCAN+U (U = 2.5 eV on Fe)", "program": "dft", "known_error": "On oxides and halides with a U in our tests, it missed measured formation enthalpies by 0.03 eV per atom and volumes by 1% on average. Its competing phases and elements may have used one too. Put on one zero, their energies agreed within 0.13 meV per atom in nine of ten, but about one magnetic run in fifty ended in another state."}, "notes": ["A learned potential took the relaxation's first steps, and DFT finished it. No distortion of lower symmetry was looked for, except any that an order of spins or orbitals brings, so the crystal may be unstable against one.", "The hull is built from a list of measured and predicted phases of these elements, in the same method. Most of those were relaxed by a learned potential and then loosely by DFT, which in a few left the potential's cell as it was.", "The energies of the metals with a U, and of O₂, F₂ and Cl₂, each have a shift that is fitted to measured formation enthalpies.", "In our tests on fluorides of Cr and Co, the method favoured the metal's higher valence by about 0.2 eV per metal atom, which bears on the energy above the hull.", "The formation energy is relative to Fe's fitted energy and F₂'s fitted energy.", "A real form can lie above another if it is made at high pressure or temperature. DFT can also misrank two forms, as r²SCAN puts rutile above anatase, and hcp Co above bcc.", "Its gap is called direct or indirect in the zone of the magnetic cell, which is twice as large as the crystal's primitive cell and folds its bands.", "In our tests on five chlorides and bromides, the gap in r²SCAN with a U was up to 1.5 eV too narrow. We have tested no fluoride, whose gap may be several eV too narrow.", "r²SCAN+U can choose the wrong magnetic order, or give one to a crystal that really has none."], "caution": "Some of these results are doubtful; see the notes after them.", "structure": {"origin_choice": 2, "cell": {"a": 10.363}, "sites": [["Fe", "16c", 0, 0, 0], ["F", "48f", 0.3106, 0.125, 0.125]], "relaxed_in": "r²SCAN+U (U = 2.5 eV on Fe)", "before_relaxation": {"source": "a measured one from the Crystallography Open Database", "space_group": "Fd-3m", "origin_choice": 2, "cell": {"a": 10.325}, "sites": [["Fe", "16c", 0, 0, 0], ["F", "48f", 0.3104, 0.125, 0.125]]}}, "values": {"formation_energy_eV_per_atom": -2.606, "energy_above_hull_meV_per_atom": 31, "band_gap_eV": 3.59, "gap_is_direct": false, "least_direct_gap_eV": 3.6, "density_g_per_cm3": 2.69, "volume_Å3_per_atom": 17.39, "magnetic_order": "antiferromagnetic", "kind_of_order_is_decided_in_this_method": true, "net_moment_μB_per_formula_unit": 0.0, "dimensions_of_bonding": 3, "is_polar": false, "nearest_neighbours_Å": {"Fe–F": 1.94}, "neighbours": {"Fe": "6 F at 1.94 Å [FeF₆ octahedron]", "F": "2 Fe at 1.94 Å (142° apart)"}, "shortest_distances_of_other_pairs_Å": {"Fe–Fe": 3.66}, "lowest_mixture_of_other_formulas": [{"formula": "Fe2F7", "space_group": "P2_1", "share_of_atoms": 0.75, "formation_energy_eV_per_atom": -2.305, "structure_is_by_analogy": true}, {"formula": "FeF2", "space_group": "P4_2/mnm", "share_of_atoms": 0.25, "formation_energy_eV_per_atom": -2.537, "structure_is_from": "the Materials Project"}], "energy_above_that_mixture_meV_per_atom": -243}, "measured": ["Measured at an unlisted temperature: a = 10.325 Å (Materials Research Bulletin, 1986; COD 1000228). The relaxed volume is 1.1% larger. In the measured cell, the relaxed fractional coordinates put every atom within 0.01 Å of its measured place.", "The measured magnetic order is antiferromagnetic, in an all-in/all-out pattern, by neutron diffraction, at low temperature (quoted by Sadeghi et al., arXiv:1407.0849, 2014).", "The measured ordered moment of its Fe atoms is 3.32 μB, by neutron scattering (quoted by Sadeghi et al., arXiv:1407.0849, 2014).", "The measured Néel temperature is about 20 K, by neutron scattering and Mössbauer spectroscopy (quoted by Sadeghi et al., arXiv:1407.0849, 2014).", "A real order can be non-collinear, or repeat over a longer distance than any of the few arrangements that are calculated.", "An ordered moment that is measured by neutrons includes the orbital part, and in an antiferromagnet is lowered by zero-point fluctuations of the spins, while a calculated one is the spin within a sphere.", "Measured on FeF3 (R-3c): density 3.5 g/cm³.", "Measured on FeF3 (D0_12, R-3c): density 3.52 g/cm³.", "Measured on FeF3 (R-3c): density 3.52 g/cm³ (293 K).", "Measured on FeF3 (R-3c): formation enthalpy -1042 kJ/mol (298 K).", "Measured on FeF3 (R-3c): formation enthalpy -2.7 eV/atom (298 K).", "Measured on FeF3 (trigonal, R-3c): formation enthalpy -1042 kJ/mol.", "Measured: volume 17.20 Å³/atom (diffraction)."], "notes_on_the_results": {"notes": ["Through its 6 F, Fe shares corners with 6 Fe (Fe–F–Fe 142°).", "The crystal lies 31 meV per atom above another structure of this formula, a measured one (COD 1000476) in space group R-3c. That structure has a formation energy of −2.638 eV per atom and 12.6 Å³ per atom, and is listed with 8 atoms in its primitive cell. On its own mesh of k-points, that structure's gap is 4.1 eV in r²SCAN+U (a full calculation may find another magnetic order, and a gap that differs by about 1 eV).", "The relaxed crystal is itself among the listed phases, one from the Materials Project, and the Materials Project or the COD lists a sample in its space group.", "In its magnetic order, a distortion shifts atoms by up to 0.01 Å, which is averaged out in the structure that is given.", "Occupations of the d shells' natural orbitals, out of 1 for each spin, with U = 2.5 eV on Fe: Fe, majority 0.99 × 5 and minority 0.20, 0.19, 0.08 × 3."]}, "run_times": {"relaxation_and_ground_state": ["r²SCAN+U single point, 7 runs (16 atoms, spin-polarised): from 5 s (3×3×3 k-mesh, light settings) to 11 s (4×4×4 k-mesh, light settings) on 4 vCPUs, summing to 52 s.", "r²SCAN+U single point, 3 runs (32 atoms, spin-polarised): from 10 s (32 k-points, light settings) to 15 s (72 k-points) on 16 vCPUs (AMD EPYC), summing to 36 s.", "r²SCAN+U relaxation (16 atoms, 4×4×4 k-mesh, spin-polarised, 5 steps): 15 s on 4 vCPUs (AMD EPYC 9R14).", "r²SCAN+U relaxation (32 atoms, 3×3×3 k-mesh, spin-polarised, 4 steps): 16 s on 16 vCPUs (AMD EPYC).", "r²SCAN+U single point (16 atoms, 3×3×3 k-mesh, light settings): 4 s on 4 vCPUs (AMD EPYC 9R45).", "r²SCAN+U single point with band energies, 2 runs (32 atoms, 72 k-points, spin-polarised): 28 s (bands at 9 k-points) and 39 s (bands at 29 k-points) on 16 vCPUs (AMD EPYC).", "Together these used 36 vCPU-minutes."]}}